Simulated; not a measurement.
{"formula": "Sb2F7", "space_group": "P2_1/m", "property": "band gap", "method": {"name": "HSE06, without phonons or spin–orbit coupling, but for the values that name the coupling", "program": "dft", "known_error": "In our tests on ten ionic halides to which it gave 4 to 6 eV, HSE06 was 1.1 to 2.6 eV narrower than the measured band gap."}, "notes": ["The change that spin–orbit coupling makes to the gap is from HSE06 made self-consistent with it.", "Coordinates of k are in the reciprocal axes of the conventional cell."], "values": {"band_gap_eV": 5.35, "gap_type": "indirect", "valence_top_at": "zone-boundary point k = (0.5, 0, 0)", "conduction_bottom_at": "Γ", "least_direct_gap_eV": 5.4, "least_direct_gap_at": "zone-boundary point k = (0.5, 0, 0)", "band_gap_with_spin_orbit_eV": 5.35, "least_direct_gap_with_spin_orbit_eV": 5.39}, "structure": {"cell": {"a": 4.664, "b": 10.726, "c": 10.687, "beta": 95.44}, "sites": [["Sb", "2e", 0.0788, 0.25, 0.4776], ["Sb", "2e", 0.6478, 0.25, 0.0795], ["Sb", "4f", 0.3055, 0.5608, 0.2274], ["F", "2e", 0.3424, 0.25, 0.624], ["F", "2e", 0.3667, 0.25, 0.935], ["F", "2e", 0.8087, 0.25, 0.3344], ["F", "2e", 0.8511, 0.25, 0.7868], ["F", "4f", 0.0905, 0.0091, 0.7829], ["F", "4f", 0.1367, 0.6246, 0.4476], ["F", "4f", 0.2434, 0.5803, 0.0414], ["F", "4f", 0.2955, 0.1241, 0.4062], ["F", "4f", 0.367, 0.129, 0.1512]], "relaxed_in": "r²SCAN+rVV10", "starting_structure": "a calculated one from the Materials Project"}, "ground_state": {"method": "r²SCAN+rVV10", "program": "dft", "energy_above_hull_meV_per_atom": 0, "band_gap_eV": 4.47, "band_gap_with_spin_orbit_eV": 4.47, "magnetic_order": "none"}, "run_times": {"this_property": ["HSE06 single point with band energies, 2 runs (36 atoms): 27 s (8 k-points, bands at 1 k-point) and 54 s (12 k-points, bands at 6 k-points) on 16 vCPUs (AMD EPYC).", "HSE06+SOC single point with band energies (36 atoms, 8 k-points, bands at 1 k-point): 5.3 min on 8 vCPUs (AMD EPYC).", "Together these used 64 vCPU-minutes."]}}